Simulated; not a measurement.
{"formula": "Ca6YTe8", "space_group": "Fm-3m", "property": "relaxed structure and formation energy", "method": {"name": "r²SCAN+rVV10", "program": "dft"}, "notes": ["A learned potential took the relaxation's first steps, and DFT finished it. No distortion of lower symmetry was looked for, except any that an order of spins or orbitals brings, so the crystal may be unstable against one.", "The values with spin–orbit coupling rest on a further run, with no atom moved. All the others leave it out.", "The hull is built from a list of measured and predicted phases of these elements, in the same method. Most of those were relaxed by a learned potential and then loosely by DFT, which in a few left the potential's cell as it was.", "In our tests the cohesive energies of 22 transition metals missed by 0.4 eV per atom on average, and a compound carries its elements' errors in proportion.", "The states at the Fermi level are averaged over about 0.1 eV.", "A label such as Te1 counts that element's sites, in the structure's order.", "The formation energy is relative to fcc Ca, hcp Y (ferromagnetic in r²SCAN+rVV10, unlike the real metal; the moments lower that metal by about 40 meV per Y atom) and trigonal Te.", "Our list of phases has no other structure of this formula, so none was compared."], "structure": {"cell": {"a": 12.612}, "sites": [["Ca", "24d", 0, 0.25, 0.25], ["Y", "4a", 0, 0, 0], ["Te", "8c", 0.25, 0.25, 0.25], ["Te", "24e", 0.2455, 0, 0]], "relaxed_in": "r²SCAN+rVV10", "before_relaxation": {"source": "a calculated one from the Alexandria database", "space_group": "Fm-3m", "cell": {"a": 12.721}, "sites": [["Ca", "24d", 0, 0.25, 0.25], ["Y", "4a", 0, 0, 0], ["Te", "8c", 0.25, 0.25, 0.25], ["Te", "24e", 0.2444, 0, 0]]}}, "values": {"formation_energy_eV_per_atom": -1.759, "energy_above_hull_meV_per_atom": 65, "cohesive_energy_eV_per_atom": 4.27, "band_gap_eV": 0.0, "states_at_fermi_level_per_eV_per_atom": 0.4, "unenhanced_sommerfeld_coefficient_mJ_per_K2_per_mol_of_atoms": 0.94, "density_g_per_cm3": 4.47, "volume_Å3_per_atom": 33.43, "magnetic_order": "none", "formation_energy_with_spin_orbit_eV_per_atom": -1.759, "band_gap_with_spin_orbit_eV": 0.0, "states_at_fermi_level_with_spin_orbit_per_eV_per_atom": 0.28, "dimensions_of_bonding": 3, "is_polar": false, "nearest_neighbours_Å": {"Y–Te": 3.1, "Ca–Te": 3.15}, "neighbours": {"Ca": "6 Te at 3.15 Å [CaTe₆ octahedron]", "Y": "6 Te at 3.10 Å [YTe₆ octahedron]", "Te1": "6 Ca at 3.15 Å", "Te2": "1 Y at 3.10 Å and 4 Ca at 3.15 Å"}, "lowest_mixture_of_other_formulas": [{"formula": "CaTe", "space_group": "Fm-3m", "share_of_atoms": 0.8, "formation_energy_eV_per_atom": -1.927, "structure_is_from": "the Materials Project"}, {"formula": "Y2Te3", "space_group": "Fddd", "share_of_atoms": 0.111, "formation_energy_eV_per_atom": -1.685, "structure_is_from": "the Materials Project"}, {"formula": "YTe3", "space_group": "Cmcm", "share_of_atoms": 0.089, "formation_energy_eV_per_atom": -1.081, "structure_is_from": "the Materials Project"}], "energy_above_that_mixture_meV_per_atom": 65}, "notes_on_the_results": {"notes": ["Through its 6 Te, Ca shares edges with 8 Ca and 2 Y, and corners with 6 Ca (Ca–Te–Ca 178 to 180°). Through its 6 Te, Y shares edges with 12 Ca.", "No lower state came from starting with parallel spins. The first, coarse run had moments, which died in the relaxation.", "Its Fermi level lies about 0.3 eV below a gap of about 1.8 eV, with 1 hole between them for every 15 atoms."], "on_the_method": {"known_error": "On compounds with a large volume per atom in our tests, it missed measured formation enthalpies by 0.06 eV per atom and volumes by 1.7% on average. Its competing phases and elements may have used any of our builds. Put on one zero, their energies agreed within 0.13 meV per atom in nine of ten, but about one magnetic run in fifty ended in another state."}}, "run_times": {"relaxation_and_ground_state": ["The learned potential PET-MAD, first guess at the structure, which DFT may not use (15 atoms): 18 s on 4 vCPUs (Intel Xeon).", "r²SCAN+rVV10 single point, 5 runs (15 atoms): from 18 s (16 k-points, spin-polarised) to 47 s (4×4×4 k-mesh, spin-polarised, light settings) on 4 vCPUs (Intel Xeon), summing to 2.8 min.", "r²SCAN+rVV10 relaxation, 2 runs (15 atoms, 5×5×5 k-mesh, spin-polarised, 5 steps): 13 to 20 s each on 16 vCPUs.", "r²SCAN+rVV10 single point with band energies (15 atoms, 5×5×5 k-mesh, bands at 32 k-points): 10 s on 16 vCPUs (AMD EPYC).", "r²SCAN+rVV10 single point with density of states (15 atoms, 4×4×4 k-mesh, 8×8×8 k-mesh for the density of states): 9 s on 16 vCPUs (AMD EPYC).", "r²SCAN+rVV10+SOC single point with density of states (15 atoms, 4×4×4 k-mesh, 8×8×8 k-mesh for the density of states): 24 s on 16 vCPUs (AMD EPYC).", "Together these used 32 vCPU-minutes."]}}